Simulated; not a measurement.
{"formula": "Fe4AlGe", "space_group": "C2/m", "property": "magnetic moments under pressure", "method": {"name": "r²SCAN, from cells of slightly less and more volume with the shape and atoms relaxed, at 0 K", "program": "dft", "known_error": "In our tests of r²SCAN on three strongly magnetic metals, the net moment's fall with pressure was within 12% of the measured one in two of them, but three times too small in YFe₂, and in 29 crystals whose d ln m/d ln V was 1 or more, another meta-GGA found no magnetic order in half, and typically differed by a factor of two in the rest."}, "notes": ["The remaining notes are on the crystal's structure and ground state.", "r²SCAN puts the magnetic metals Cr, Fe and Co too low in energy beside many of their compounds, so one that has been made can seem unstable, most of all where that element is among its competing phases.", "r²SCAN can give a metal moments that are too large, or that the real one lacks, and can choose the wrong order."], "structure": {"cell": {"a": 8.761, "b": 4.085, "c": 5.151, "beta": 126.12}, "sites": [["Fe", "4i", 0.3312, 0, 0.0099], ["Fe", "4i", 0.3354, 0, 0.5189], ["Al", "2a", 0, 0, 0], ["Ge", "2c", 0, 0, 0.5]], "relaxed_in": "r²SCAN", "starting_structure": "a calculated one from the Alexandria database"}, "values": {"log_moment_slope_with_log_volume": 0.68, "hydrostatic_bulk_modulus_GPa": 151}, "ground_state": {"method": "r²SCAN", "program": "dft", "energy_above_hull_meV_per_atom": 39, "magnetic_order": "ferromagnetic"}, "notes_on_the_results": {"notes": ["With 2% less and more volume (steps of 0.02 in ln V), and the shape and atoms relaxed, in the same magnetic order, the pressure changes by +3.14 and −2.88 GPa, which is a bulk modulus of 151 GPa. Each 1% of volume changes a by 0.31%, b by 0.35% and c by 0.32%, and the angles too.", "The integral of the spin density's size, which is 1.86 μB per atom, changes by −1.39% when squeezed and by +1.34% when stretched, so d ln m/d ln V is 0.68. The net moment changes by −0.125 and +0.118 μB per formula unit."]}, "run_times": {"this_property": ["r²SCAN relaxation in a fixed cell, 9 runs (6 atoms, 1,152 k-points, spin-polarised): from 15 s (1 step) to 24 s (2 steps) on 16 vCPUs (AMD EPYC), summing to 3.0 min."]}}